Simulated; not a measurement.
{"formula": "Gd2Ti2O7", "space_group": "C2/m", "property": "orbital make-up of the electronic states", "method": {"name": "r²SCAN, with Löwdin's projections of the states", "program": "our DFT code", "known_error": "In our tests on 61 crystals, our DFT code and VASP agreed within 0.05 eV on a centre and 1 point on a share nine times in ten, but another choice of orbitals often changes a share by 10 to 60% of itself, and typically moves a centre by 0.1 eV, or by 0.3 for an early metal's d and 0.7 for a metal's p."}, "notes": ["Our DFT code projects the states on free atoms' orbitals, made orthogonal by Löwdin's method, and our own script averages over energy, so counts and shares are approximate.", "A shell's centre is the mean energy of the middle 80% of its filled states, over all its element's atoms, and its marks are the means around their 10% and 90% points. Its count includes its share of the bonds, so a formally empty shell has one too.", "What a shell has below the lowest energy that is counted, as in the 2s bands of N, O and F, is left out, so its count can be short.", "r²SCAN puts Gd's filled 4f states about 3 eV too high, and its empty ones too low.", "Energies are from the valence-band top, and states are counted down to −12 eV. A shell may have gaps between its marks, so its centre is a mean and needn't be a level. Weight in a distant band can pull a mark far out, and the centre too.", "The shares of the highest filled and the lowest empty state are means over any states that are degenerate with them. Those within 0.3 eV can differ, since a flatter band nearby can outweigh that state.", "The rest of the states lies in shells that aren't named, such as most elements' outer s, or in no orbital, as between the atoms. Most metals' empty p shells aren't projected on, so their neighbours' counts and shares take in part of that weight.", "The d shell of Gd is wide enough to take in part of the neighbours' states, so its weight in the filled states can be too high.", "These states are calculated without spin–orbit coupling, which would split Gd 4f.", "The remaining notes are on the crystal's structure and ground state.", "In a wide-gap oxide of Ti, V, Nb, Ta, Mo or W, the gap in r²SCAN is typically 0 to 15% below the measured edge of absorption, by our tests.", "r²SCAN can choose the wrong magnetic order, or give one to a crystal that really has none."], "values": {"filled_shells": {"Gd 5d": {"electrons_per_atom": 1.1, "centre_eV": -2.36, "lower_mark_eV": -3.2, "upper_mark_eV": -0.9}, "Gd 4f": {"electrons_per_atom": 7.1, "centre_eV": -1.89, "lower_mark_eV": -2.4, "upper_mark_eV": -1.2}, "Ti 3d": {"electrons_per_atom": 2.0, "centre_eV": -2.52, "lower_mark_eV": -3.3, "upper_mark_eV": -1.3}, "O 2p": {"electrons_per_atom": 4.9, "centre_eV": -1.8, "lower_mark_eV": -3.1, "upper_mark_eV": -0.4}}, "shares_within_0.3_eV_of_the_valence_band_top_percent": {"O 2p": 89, "Gd 4f": 6, "Gd 5d": 1, "Ti 3d": 1, "the rest": 2}, "shares_within_0.3_eV_of_the_conduction_band_bottom_percent": {"Ti 3d": 80, "O 2p": 9, "Gd 4f": 5, "Gd 5d": 4, "the rest": 2}, "shares_of_the_highest_filled_state_percent": {"O 2p": 92, "Gd 4f": 6, "the rest": 2}, "shares_of_the_lowest_empty_state_percent": {"Ti 3d": 83, "Gd 5d": 6, "O 2p": 6, "Gd 4f": 2, "the rest": 3}}, "structure": {"cell": {"a": 6.938, "b": 9.421, "c": 5.216, "beta": 101.39}, "sites": [["Gd", "4g", 0, 0.3078, 0], ["Ti", "4i", 0.2406, 0, 0.4067], ["O", "2c", 0, 0, 0.5], ["O", "4i", 0.4159, 0, 0.7219], ["O", "8j", 0.2366, 0.1607, 0.2117]], "relaxed_in": "r²SCAN", "starting_structure": "a calculated one from the Alexandria database"}, "ground_state": {"method": "r²SCAN", "program": "our DFT code", "energy_above_hull_meV_per_atom": 44, "magnetic_order": "antiferromagnetic"}, "notes_on_the_results": {"notes": ["The remaining notes are on the crystal's structure and ground state.", "The crystal lies 44 meV per atom above another structure of this formula, one from the Materials Project in space group Fd-3m."]}, "run_times": {"this_property": ["Our DFT code, r²SCAN single point with density of states (11 atoms, 5×5×5 k-mesh, 1,100-point k-mesh for the density of states, spin-polarised): 78 s on 16 vCPUs (AMD EPYC)."]}}